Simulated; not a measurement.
{"formula": "RbAlAs2O7", "space_group": "P-1", "property": "Seebeck coefficient against doping and temperature", "of": {"carriers": "holes"}, "method": {"name": "Boltzmann equation at a constant relaxation time, on r²SCAN's bands with spin–orbit coupling", "program": "The DFT code and BoltzTraP2 26.3.1", "known_error": "In our only tests with gaps over 1 eV in r²SCAN, on three oxides and TiCoSb, whose gaps reach 2.2 eV, it fell short of all 14 measured coefficients, typically by a third."}, "notes": ["BoltzTraP2 interpolated the bands from 235 k-points that symmetry leaves distinct, and misses further points near the edges by about 1 meV.", "Each mass is that of one parabolic band with as many holes and the same conductivity or Seebeck coefficient.", "The values without an axis are for grains of all orientations side by side. In so low a symmetry the axes are the conductivity's principal ones, which are found anew at each doping and temperature.", "While one sign of carrier conducts, the coefficient depends on how the relaxation time changes with energy, and not on its length. The second set of values has scattering in proportion to the density of states, which in doped crystals missed measurements by more, nearly always falling short, and sometimes had the wrong sign.", "The highest power factor is sought among the dopings of 10¹⁷ to 10²¹ per cm³ that give the coefficient the carriers' own sign, and leave the Fermi level within 0.5 eV of the gap.", "Doping only moves the Fermi level in the static crystal's bands, which is crude at 10²¹ per cm³. Phonon drag and polarons are left out, and whether the crystal can be so doped or so heated isn't calculated.", "The remaining notes are on the crystal's structure and ground state.", "The gap in r²SCAN is typically 20 to 30% too narrow, by our tests."], "caution": "Some of these results are doubtful; see the notes after them.", "structure": {"cell": {"a": 6.264, "b": 6.351, "c": 8.261, "alpha": 96.6, "beta": 103.98, "gamma": 102.7}, "sites": [["Rb", "1a", 0, 0, 0], ["Rb", "1b", 0, 0, 0.5], ["Al", "2i", 0.3762, 0.6859, 0.2288], ["As", "2i", 0.1766, 0.472, 0.8139], ["As", "2i", 0.4919, 0.2427, 0.3364], ["O", "2i", 0.0909, 0.677, 0.2712], ["O", "2i", 0.2258, 0.6457, 0.9922], ["O", "2i", 0.2238, 0.6381, 0.66], ["O", "2i", 0.3272, 0.3791, 0.2231], ["O", "2i", 0.3356, 0.2925, 0.8141], ["O", "2i", 0.4221, 0.9896, 0.2283], ["O", "2i", 0.4705, 0.2538, 0.5333]], "relaxed_in": "r²SCAN", "starting_structure": "a measured one from the Crystallography Open Database"}, "values": {"net_doping_per_cm3": [1e+18, 1e+19, 1e+20, 1e+21], "seebeck_coefficient_microvolt_per_K": {"300 K": [719, 521, 323, 130], "600 K": [765, 567, 368, 166], "900 K": [792, 594, 395, 194]}, "seebeck_coefficient_with_scattering_by_density_of_states_microvolt_per_K": {"300 K": [690, 492, 297, 123], "600 K": [757, 558, 360, 162], "900 K": [781, 583, 384, 183]}, "seebeck_coefficient_by_axis_microvolt_per_K": {"best conducting": {"300 K": [735, 537, 339, 144], "600 K": [771, 573, 374, 169], "900 K": [790, 591, 392, 189]}, "second": {"300 K": [693, 495, 296, 101], "600 K": [746, 547, 349, 150], "900 K": [780, 581, 383, 184]}, "third": {"300 K": [705, 506, 308, 116], "600 K": [777, 579, 381, 190], "900 K": [834, 636, 438, 246]}}, "conductivity_over_relaxation_time_1e18_per_ohm_m_s": {"300 K": [0.0045, 0.045, 0.44, 3.9], "600 K": [0.0034, 0.034, 0.33, 3.0], "900 K": [0.0025, 0.025, 0.25, 2.3]}, "conductivity_over_relaxation_time_by_axis_1e18_per_ohm_m_s": {"best conducting": {"300 K": [0.0079, 0.079, 0.79, 7.7], "600 K": [0.0065, 0.065, 0.65, 6.0], "900 K": [0.005, 0.049, 0.49, 4.5]}, "second": {"300 K": [0.0043, 0.042, 0.41, 3.1], "600 K": [0.0026, 0.026, 0.26, 2.2], "900 K": [0.0018, 0.018, 0.18, 1.6]}, "third": {"300 K": [0.0013, 0.013, 0.13, 1.0], "600 K": [0.00095, 0.0095, 0.094, 0.85], "900 K": [0.00082, 0.0082, 0.081, 0.77]}}, "fermi_level_below_the_valence_band_top_eV": {"300 K": [-0.16, -0.1, -0.04, 0.04], "600 K": [-0.37, -0.25, -0.13, 0.0], "900 K": [-0.6, -0.42, -0.24, -0.05]}, "conductivity_mass_in_electron_masses": {"300 K": [6.3, 6.3, 6.4, 7.1], "600 K": [8.4, 8.4, 8.5, 9.4], "900 K": [11, 11, 11, 12]}, "seebeck_mass_in_electron_masses": {"300 K": [5.7, 5.7, 5.7, 5.0], "600 K": [4.1, 4.1, 4.0, 3.6], "900 K": [3.4, 3.4, 3.3, 3.1]}, "highest_power_factor_over_relaxation_time_1e10_W_per_m_K2_s": {"300 K": 7.4, "600 K": 8.6, "900 K": 8.7}, "doping_at_that_power_factor_per_cm3": {"300 K": 5e+20, "600 K": 7e+20, "900 K": 1e+21}, "seebeck_coefficient_at_that_power_factor_microvolt_per_K": {"300 K": 180, "600 K": 194, "900 K": 198}, "gap_of_these_bands_eV": 4.2}, "ground_state": {"method": "r²SCAN", "program": "dft", "energy_above_hull_meV_per_atom": 0, "magnetic_order": "none"}, "notes_on_the_results": {"notes": ["The holes are so heavy that they may hop rather than move in bands, which the calculation assumes.", "The bands have a gap of 4.20 eV, against a gap of 4.20 eV without spin–orbit coupling.", "Within 0.3 eV of their top, the valence bands have maxima at the zone-boundary point k = (0, 0, 0.5) (one valley) and at the zone-boundary point k = (0, 0, 0.5) (one valley, 0.21 eV lower). Here k is in the reciprocal axes of the conventional cell. Valleys with a barrier of under 15 meV between them count as one."]}, "run_times": {"this_property": ["r²SCAN+SOC single point with band energies, 3 runs (22 atoms, 40 k-points): from 40 s (bands at 62 k-points) to 84 s (bands at 133 k-points) on 16 vCPUs (AMD EPYC), summing to 2.9 min.", "BoltzTraP2, band interpolation and Boltzmann transport (22 atoms, 15 bands, 235 irreducible k-points): 6 s on 4 vCPUs (Intel Xeon).", "BoltzTraP2, band interpolation and search for valleys (22 atoms, 15 bands, 235 irreducible k-points): 3 s on 4 vCPUs (Intel Xeon).", "Together these used 46 vCPU-minutes."]}}